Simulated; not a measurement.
{"film": "amorphous In–Ga oxide (In:Ga = 1:5)", "defect": "one H in an oxygen vacancy", "method": "Plane-wave PAW DFT in VASP 6.6.1, with the potentials In_d, Ga_d_GW, Zn, O and H, at 450 eV, in a periodic amorphous cell of about 72 metal atoms, made self-consistent at the one k-point (¼, ¼, ¼). Each run begins with a rough one in PBEsol, which in a charged cell gives a BRMIX warning, as it starts from neutral atoms. Every run is a single point at a structure that r²SCAN relaxed in our DFT code, in a cell that a learned potential had quenched. A defect's structure is a minimum from a search about one site. It needn't be the lowest there, nor its charge the stable one. The cell has one defect for about 100 O, and a uniform background cancels any charge. Its O are matched to the perfect film's by the least movement, which also names any vacant site, and a distance from the defect is from the nearest of that site and its H. r²SCAN and LAK are meta-GGAs, and HSE06 is a screened hybrid. A quadrupole coupling, as NMR sees it, is C_Q = eQV_zz/h, where V_zz is the largest principal value in size of the electric field gradient at the nucleus, with the atoms at rest and no spin. η is that tensor's asymmetry, from 0 to 1, and near 1 the sign of C_Q means little. Q is 2.85783 for ²H, −25.58 for ¹⁷O, 772 for ¹¹⁵In, 107 for ⁷¹Ga and 122 for ⁶⁷Zn, in mb (Pyykkö, Mol. Phys. 116, 1328, 2018), the last good to 8%. The cores are frozen, so their polarisation is left out. The atoms described are any H, any hydroxyl's O, the nearest metal to any H on metal and, where electrons are trapped, the nearby metal or pair of metals whose spheres gain most s electrons in r²SCAN. Beside an H, those must also match the metals that hold the electrons in our DFT code. If that leaves no O or no metal, the most changed one is added, which is that within 4 Å whose 1s level the defect moves most, up or down. In, Ga and Zn count as bonded to O within 2.65, 2.35 and 2.5 Å, and to H within 2.45, 2.2 and 2.25, and H to O within 1.3.", "film's_making": "The film is modelled by 8 cubic, periodic and stoichiometric cells of 180 atoms, with no surface and no hydrogen of their own. A learned potential cooled each from a melt, at 10 K/ps from 1,900 to 700 K, at no pressure. r²SCAN relaxed the cells to zero pressure, though a cube keeps a shear stress of about 1 GPa, and aged them: it put a vacancy (neutral, and +2) or a proton at each O, or a hydride beside each metal atom, relaxed, undid that and relaxed again, and kept any form that was over 0.04 eV lower with no O–O or metal–metal bond. A wider search can still find lower ones. A sputtered or ALD film isn't made so, and its structure may differ.", "known_errors": "Against PySCF's r²SCAN with all electrons in 11 small molecules, the gradients at In, Ga and Zn were on average 10 to 12% too small with the usual potentials, and 2 to 4% with semicore ones, which free the next s and p shells. With either they were about 4% too small at O, and 3% too large at H. In four cells of amorphous InGaZnO₄, semicore potentials raised In's by 10%, Ga's by 9% and Zn's by 4%. No value here is corrected for that. In five defects' cells with the usual potentials, a cutoff of 600 eV or four k-points moved an element's in r²SCAN by under 1% on average. No larger cell was tried, and no second code has repeated a film.", "lab_check": "Against seven measured couplings of Zn, Ga and O in crystalline oxides and hydroxides, r²SCAN's median miss was 20%, which misses our bar of 15%, LAK's 20% and HSE06's 18%. r²SCAN's were 20 to 26% too small at three Ga, 43% at the one Zn, and up to 17% too large at three O. With semicore potentials, which we tried afterwards, its median miss was 18%. We found none at In or H, or in a film.", "series": "Quadrupole couplings: single H atoms in oxygen vacancies in amorphous In–Ga oxide (In:Ga = 1:5)", "cell": {"name": "cell 1, site 114", "atoms_with_no_defect": "In12 Ga60 O108", "side_Å": 12.97, "film's_density_g/cm³": 5.5}, "charge": "−1", "hydrogen_is": "H on metal", "metals_about_the_vacant_site_in_the_perfect_film": "Ga3", "atoms_within_4_Å_of_the_defect_or_described_below,_by_their_numbers_in_this_cell,_xyz_in_Å": "the vacant site: 0.21 -0.11 -0.34; H 179: 0.00 0.00 0.00; Ga 38: 0.42 -0.04 1.55; Ga 52: -1.19 0.67 -1.49; O 87: -0.08 -0.32 -2.60; Ga 12: -0.54 -2.05 -1.83; O 104: -2.04 -1.02 -1.17; O 114: -1.38 0.25 2.14; O 120: 2.03 1.08 1.20; O 108: -0.25 2.26 -1.54; O 172: 0.65 -1.99 1.85; O 92: -2.43 1.62 -0.29; O 146: 1.33 -2.38 -1.99; Ga 36: 1.67 -0.91 -3.09; Ga 19: 1.97 2.72 0.37; O 142: -0.91 -3.30 -0.43; O 130: 3.16 -0.21 -2.19; In 3: -3.34 0.33 1.02; O 99: 0.35 3.39 0.92; O 147: 1.35 -0.09 3.34; O 148: 2.35 2.60 -1.45; Ga 39: 0.10 -3.54 1.10; In 11: -1.37 3.59 -0.38; O 88: -2.54 1.28 -2.84; Ga 40: 0.75 0.48 -4.86", "about_this_form": ["A wider search in r²SCAN has since found a lower form at this site and charge.", "Its H is bonded as at charge +1, and metals nearby trap the two further electrons. Except in Ga-rich films with no In, such forms nearly always lie over their site's form at +1 in HSE06, even with the Fermi level at the conduction edge."], "nuclei": [{"nucleus": "²H of atom 179", "is": "an H on metal", "neighbours_(and_how_many_O_each_metal_has)": "Ga at 1.61 Å (4 O), Ga at 2.03 Å (5 O); nearest O at 2.56 and 2.56 Å", "C_Q_MHz": {"r²SCAN": 0.08, "LAK": 0.084, "HSE06": 0.082}, "η": {"r²SCAN": 0.08, "LAK": 0.08, "HSE06": 0.09}}, {"nucleus": "¹⁷O of atom 87", "is": "the most changed O within 4 Å", "neighbours_(and_how_many_O_each_metal_has)": "Ga at 1.86 Å (5 O), Ga at 1.91 Å (3 O), Ga at 1.95 Å (5 O)", "from_the_defect_Å": 2.29, "in_the_perfect_film": "Ga at 1.86 Å (4 O), Ga at 1.90 Å (4 O), Ga at 2.10 Å (6 O)", "moved_from_there_Å": 0.5, "in_the_perfect_film_in_r²SCAN": {"C_Q_MHz": 3.95, "η": 0.9}, "C_Q_MHz": {"r²SCAN": 3.41, "LAK": 3.13, "HSE06": 3.57}, "η": {"r²SCAN": 0.39, "LAK": 0.36, "HSE06": 0.39}}, {"nucleus": "⁷¹Ga of atom 38", "is": "the nearest metal to an H on metal", "neighbours": "O at 1.92, 1.98, 1.99 and 2.02 Å; H at 1.61 Å; nearest metal Ga at 2.90 Å", "from_the_defect_Å": 1.61, "in_the_perfect_film": "O at 1.89, 1.90, 1.96, 1.97 and 2.05 Å; nearest metal Ga at 2.89 Å", "moved_from_there_Å": 0.04, "in_the_perfect_film_in_r²SCAN": {"C_Q_MHz": 15.4, "η": 0.23}, "C_Q_MHz": {"r²SCAN": 22.6, "LAK": 22.6, "HSE06": 23.2}, "η": {"r²SCAN": 0.94, "LAK": 0.94, "HSE06": 0.94}}, {"nucleus": "⁷¹Ga of atom 36", "is": "a metal with a share of the trapped electrons", "neighbours": "O at 1.86, 1.88 and 1.91 Å; nearest metal Ga at 2.43 Å", "from_the_defect_Å": 3.22, "in_the_perfect_film": "O at 1.79, 1.84, 1.85 and 1.90 Å; nearest metal Ga at 2.73 Å", "moved_from_there_Å": 1.52, "s_electrons_gained_in_r²SCAN": 0.11, "in_the_perfect_film_in_r²SCAN": {"C_Q_MHz": -22.8, "η": 0.4}, "C_Q_MHz": {"r²SCAN": -25.0, "LAK": -26.4, "HSE06": -26.4}, "η": {"r²SCAN": 0.99, "LAK": 0.93, "HSE06": 0.97}}, {"nucleus": "⁷¹Ga of atom 40", "is": "a metal with a share of the trapped electrons", "neighbours": "O at 1.84, 1.87 and 1.93 Å; nearest metal Ga at 2.43 Å", "from_the_defect_Å": 4.58, "in_the_perfect_film": "O at 1.82, 1.85, 1.86 and 1.87 Å; nearest metal Ga at 3.06 Å", "moved_from_there_Å": 0.31, "s_electrons_gained_in_r²SCAN": 0.07, "in_the_perfect_film_in_r²SCAN": {"C_Q_MHz": 7.2, "η": 0.76}, "C_Q_MHz": {"r²SCAN": 21.2, "LAK": 21.6, "HSE06": 21.6}, "η": {"r²SCAN": 0.6, "LAK": 0.66, "HSE06": 0.62}}], "other_atoms_within_4_Å": {"columns": "the atom (and its neighbours), its distance from the defect in Å, C_Q in MHz in the perfect film in r²SCAN, the same here in r²SCAN, LAK and HSE06, and η here in r²SCAN", "rows": ["Ga 52 (5 O and 1 H, was 6 O) 1.98 -18.7 26.5 27.0 27.6 0.27", "Ga 12 (5 O, was 4 O) 2.56 20.3 11.2 11.3 11.7 0.31", "O 104 (Ga3) 2.56 5.53 4.89 4.56 5.06 0.63", "O 114 (InGa2) 2.56 5.20 4.90 4.39 5.17 0.69", "O 120 (Ga3) 2.60 4.92 5.08 4.67 5.28 0.61", "O 108 (InGa2) 2.70 5.53 4.93 4.65 5.11 0.63", "O 172 (Ga3) 2.79 5.42 5.40 4.93 5.63 0.09", "O 92 (In2Ga2) 2.94 1.95 -2.01 -1.80 -2.19 0.94", "O 146 (InGa2) 3.02 5.60 5.45 5.07 5.66 0.10", "Ga 19 (4 O) 3.37 17.8 20.3 20.2 20.7 0.32", "O 142 (Ga3) 3.38 4.98 5.48 5.16 5.65 0.56", "O 130 (InGa2) 3.48 5.44 5.49 5.08 5.72 0.58", "In 3 (5 O) 3.50 -292 -275 -273 -289 0.77", "O 99 (InGa2) 3.52 4.59 4.59 -4.27 4.83 0.98", "O 147 (Ga3) 3.61 3.70 4.31 4.11 4.39 0.51", "O 148 (Ga3) 3.62 5.76 6.29 5.93 6.47 0.40", "Ga 39 (4 O) 3.71 -15.0 -15.9 -15.7 -16.3 0.16", "In 11 (6 O) 3.86 -213 -194 -193 -203 0.50", "O 88 (InGa3) 3.97 -1.39 1.55 1.49 1.62 0.84"]}, "run_times": ["r²SCAN ground state, with core levels and field gradients, in VASP, 2 runs (180 atoms): 590 to 619 s each on 16 vCPUs (Intel Xeon).", "LAK ground state, with core levels and field gradients, in VASP (180 atoms): 1,153 s on 16 vCPUs (AMD EPYC).", "HSE06 ground state, with core levels and field gradients, in VASP (180 atoms): 4,258 s on 16 vCPUs (AMD EPYC)."]}